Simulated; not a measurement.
{"formula": "BaIn2O4", "space_group": "P2_1/c", "property": "point defect", "of": {"defect": "interstitial In"}, "method": {"name": "HSE06 supercell at one k-point, with the atoms relaxed from where r²SCAN left them after a search in PBEsol, and corrected for its size, with r²SCAN's changes of energy in a larger supercell of 224 atoms", "program": "VASP 6.6.1, with our DFT code for the band gap and the permittivities, and pydefect 0.10.1 for the correction", "known_error": "This sort of defect wasn't checked systematically, but donors' levels deeper than 0.1 eV were 0.3 eV from measured ones on average, and anion vacancies' 0.5 eV; those tests had no larger supercell and no relaxation in the hybrid."}, "notes": ["Charges from +3 to +1 were calculated, in a supercell of 112 atoms whose images lie 11.7 Å apart. There, at one mean-value k-point, away from Γ, VASP relaxed 65 defect structures with PBEsol, and then, with r²SCAN, the best at each charge that the defect held. A relaxation stops, often at its first step in the second functional, once it is predicted to gain under 4 meV more in the first or 8 meV in the second, and that gain is counted. One that runs out of steps may have up to 50 meV left. The size correction (after Kumagai and Oba) uses a static permittivity of 16 to 33 by axis.", "Only its likeliest places were calculated, so a lower one may have been missed. Only the nearest neighbours are listed, so longer bonds may be left out.", "The remaining notes are on the crystal's structure and ground state.", "The gap of an oxide of Zn, Cd, In or tetravalent Sn in r²SCAN is often half the real one."], "caution": "Some of these results are doubtful; see the notes after them.", "values": {"host_band_gap_eV": 2.78, "stable_charges": null, "transition_levels": [{"charges": "+3/+1", "above_valence_band_eV": 2.03, "below_conduction_band_eV": 0.75}, {"charges": "+1/0", "above_valence_band_eV": null, "below_conduction_band_eV": null}]}, "structure": {"cell": {"a": 10.424, "b": 5.847, "c": 14.478, "beta": 110.06}, "sites": [["Ba", "4e", 0.0799, 0.2438, 0.4384], ["Ba", "4e", 0.2461, 0.7436, 0.3092], ["In", "4e", 0.0821, 0.2433, 0.1864], ["In", "4e", 0.2729, 0.7496, 0.5701], ["In", "4e", 0.3784, 0.2457, 0.6929], ["In", "4e", 0.4445, 0.2462, 0.4462], ["O", "4e", 0.0089, 0.0175, 0.2677], ["O", "4e", 0.0914, 0.6948, 0.4463], ["O", "4e", 0.1881, 0.0419, 0.6149], ["O", "4e", 0.2155, 0.5069, 0.6543], ["O", "4e", 0.2833, 0.2025, 0.8168], ["O", "4e", 0.367, 0.5755, 0.9803], ["O", "4e", 0.419, 0.0523, 0.065], ["O", "4e", 0.4614, 0.5958, 0.1917]], "relaxed_in": "r²SCAN", "starting_structure": "a calculated one from the Materials Project"}, "ground_state": {"method": "r²SCAN", "program": "our DFT code", "energy_above_hull_meV_per_atom": 20, "magnetic_order": "none"}, "notes_on_the_results": {"notes": ["VASP then relaxed the perfect cell and four of the defect's structures in HSE06, on the same lattice. The perfect cell's atoms moved by up to 0.03 Å, which gained 0.05 eV, and the defect's structures were given the same moves beforehand. The valence-band top is the perfect cell's highest level, moved by r²SCAN's step from its k-point to the true top. The gap of 2.78 eV is HSE06's by our DFT code on r²SCAN's structure, plus the 0.07 eV by which relaxing widened it at the cell's k-point.", "The study in r²SCAN has these doubts. No charge more negative than +1 was calculated. The defect may rearrange again to take more carriers, so which of those are stable isn't known. The hybrid started only from its structures, so a level beside a charge of 0 isn't settled here either.", "With r²SCAN, VASP also relaxed the states that are stable or nearly so in a larger supercell, of 224 atoms whose images lie 14.7 Å apart, and corrected them likewise. That changed their energies by +0.27 eV at +3 and −0.09 eV at +1. HSE06 wasn't run in that cell, and its energies at those charges are given the same changes. A still larger cell might move a level by up to as much again, either way.", "Not every state passed its checks in the larger supercell: at a charge of +2, a carrier that was held in the first cell didn't stay localised there (in the form with the electron trapped). So that cell gives no settled energy at a charge of +2. Any figure for that charge is only rough, and takes its change from the nearest states that passed, as +0.27 eV at +2.", "At so high a charge as +3, a cell of twice the volume isn't known to be more accurate than the first, so what rests on its change there is less sure.", "As the Fermi level rises through the gap, the defect's charge seems to go from +3 to +1, then 0. (+3/+1) lies 2.03 eV above the valence-band top and 0.75 eV below the conduction-band bottom. It takes more than one electron at once, but the energy at a charge of +2 isn't settled, so a negative U isn't shown. (+1/0) is shallow: no supercell had that charge, and a hydrogen-like model with a calculated band mass of 0.29 free-electron masses binds it by under 0.01 eV. No negative state was found to be stable in the gap.", "At a charge of +3, it has 5 O at 2.04 to 2.26 Å, and one Ba atom has moved 1.6 Å away from it. At a charge of +1, it has 3 O at 2.04 to 2.18 Å, and one O atom has moved 1.3 Å away from it.", "The defect's own relaxation in HSE06 gained 0.06 eV at +3, 0.21 eV at +2 and 0.07 eV at +1.", "No run was made at a charge of 0, so a deeper state there isn't ruled out. No run was made at a negative charge, since the search stops where PBEsol shows no level of the defect's own for more electrons, so such a state isn't ruled out.", "HSE06 often makes so wide a gap too narrow, by a few tenths of an eV or, in the widest, by over 2 eV, so levels may lie further from one edge or both than is given, and one just inside the true gap may be missed.", "The remaining notes are on the crystal's structure and ground state.", "The crystal lies 20 meV per atom above another structure of this formula, one from OQMD in space group P2_1/m."]}, "run_times": {"this_property": ["Our DFT code, r²SCAN single point (56 atoms, 12 k-points): 59 s on 4 vCPUs (Intel Xeon Platinum 8124M).", "Our DFT code, HSE06 single point with band energies (56 atoms, 12 k-points, bands at 7 k-points): 13 min on 32 vCPUs (Intel Xeon).", "Our DFT code, r²SCAN single point with band energies (56 atoms, 30 k-points, bands at 4 k-points): 38 s on 4 vCPUs (Intel Xeon 6975P-C).", "Our DFT code, r²SCAN DFPT Γ-point phonons, permittivity and Born charges with their ground state (56 atoms, 18 k-points, further k-points of its own for the field's response): 10 min on 16 vCPUs (AMD EPYC).", "pydefect, finite-size charge corrections, 79 runs: 2 to 9 s each on 4 vCPUs, summing to 3.1 min.", "Its runs, timed or not, include those on the perfect crystal, and the semilocal search for the defect's structures."]}}